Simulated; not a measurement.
{"step": "NH2* + O* → NH* + OH*", "face": "Ru(10-11)", "about": "Part of a network of reactions for the thermal atomic layer deposition of Ru on itself. The slab was cut from the crystal at rev-vdW-DF2's lattice (a = 2.711, c = 4.276 Å), and is 6.5 Å thick, with its lowest 50% of atoms held. In rev-vdW-DF2 its surface energy is 10% above that of the lowest face that was tried, (0001). In rev-vdW-DF2's tests of this slab with Cl, CO and an adatom, a finer k-mesh than the energies' moved an energy of adsorption by up to 0.02 eV (1.0%), a wider cell (where the site was the same) by 0.008 eV (0.4%), and more held layers by 0.09 eV (4.8%), where the percentages are of those energies' mean size.", "method": "Plane-wave PAW DFT in our DFT code. rev-vdW-DF2 made the structures and vibrations, from starts that learned potentials proposed, and r²SCAN+rVV10, optB88-vdW and RPBE are single points on those structures. optB88-vdW is close kin to rev-vdW-DF2, so their agreement shows little, and RPBE has no dispersion, so it binds large fragments too weakly. A star marks what is adsorbed. Each fragment is alone in its cell on a clean face, where a film that grows is crowded and rough. Energies are electronic, with no zero-point energy unless they say so. The slab is Ru56, with its lowest 28 atoms held, in a cell of 0.93 nm² by 22.5 Å, with a dipole correction. Its k-mesh is 2×2 shifted for structures and 3×3 for energies, which are extrapolated from a Gaussian smearing of 0.2 eV. Each energy had a search for lower electronic states. rev-vdW-DF2's also tested for a magnet, and the other methods have spin only where it found one. Wavenumbers are with the slab held still, so by the reduced mass the stretch of a bond to one of its atoms is too low, by up to about half where that atom is much the lighter. Reactants and products are each at their lowest found, and apart, from runs that aren't among those timed here. Atoms count as bonded within 1.22 times the sum of their covalent radii plus 0.1 Å, and hollows of different stacking aren't told apart.", "search": "The learned potential PET-MAD began 18 scans and 40 guesses with the bonds half made, and refined the lowest, which it also tried at 24 other places. Another learned potential climbed from 32 copies of the lowest tops. DFT tried 3 of the lowest paths, and a lower one may exist. Moves between sites and conformers are taken to be faster than the step. One calculator jumped between all these structures, which is the likely cause of any warning on its trajectory's energy.", "known_errors": ["Against 15 barriers of small molecules on Ru, Rh, Ir and NiAl, derived from measurements (three are those of functionals that match molecular beams, one of them RPBE), the mean absolute error was 0.41 eV (46% of the mean size) in rev-vdW-DF2, 0.50 (55%) in r²SCAN+rVV10, 0.35 (39%) in optB88-vdW and 0.16 (18%) in RPBE. On average rev-vdW-DF2 put the 7 from the gas 0.56 eV (77%) too low, the 5 splittings on the surface 0.29 eV (31%) too low and the 3 recombinations 0.28 eV (22%) too high. In rev-vdW-DF2, 29 differences between them of over 0.2 eV (0.87 on average) were 58% off, and 86% had the right sign. So rev-vdW-DF2 missed our pass mark (0.2 eV and 25%, with differences under 50% off and 85% right in sign). RPBE met it. Trends between faces are barely tested. No measured case had a halogen, a precursor or a large ligand, or was on Mo or a silicide.", "A random 162 steps were searched again on PET-MAD alone, about three times as hard and from another seed. In rev-vdW-DF2 its top was over 0.1 eV lower (about 14% of a typical barrier) in 24, and that much higher in 11. Only 10 of the lower ones were converged saddles that lead to the products, and those were at most 0.5 eV lower.", "As a test of the program alone, VASP made r²SCAN+rVV10 single points on the same structures for 1099 steps of smaller fragments without spin. Its barriers differed from our DFT code's by a mean 0.004 eV (0.6% of their mean size), and by at most 0.03."], "outcome": "The top is a saddle that was converged on DFT's forces, with a negative curvature along its mode. DFT relaxations from its two sides gave the structures before and after it. Those could stop at 0.05 eV/Å, so either may be a shelf and no true minimum.", "top_above_the_reactants_eV": {"rev-vdW-DF2": 0.93, "r²SCAN+rVV10": 0.96, "optB88-vdW": 0.93, "RPBE": 0.99, "range": "0.06 eV, 6% of their mean size (0.03 eV without RPBE)"}, "reaction_energy_eV": {"rev-vdW-DF2": -0.05, "r²SCAN+rVV10": -0.13, "optB88-vdW": 0.02, "RPBE": 0.14, "range": "0.27 eV, of values near zero (0.15 eV without RPBE)", "signs": "differ, but only by RPBE's"}, "rates": {"about": "By transition-state theory, at kT/h over the highest in free energy of the top and the two sides, with no tunnelling, diffusion or count of equivalent paths. Where two fragments meet, a constant is per site, and is to be multiplied by both coverages. The adsorbate's atoms vibrate harmonically on a rigid slab, with imaginary modes and those under 50 cm⁻¹ raised to that, which understates the entropy of what is loosely bound.", "°C": [200, 300, 400], "forward": {"rev-vdW-DF2_zero_point_change_to_the_top_eV": -0.14, "rev-vdW-DF2_prefactor_over_the_top_at_300_°C_per_s": "4.0e+12", "log10_rate_constant_per_s": {"rev-vdW-DF2": [4.2, 5.7, 6.8], "r²SCAN+rVV10": [3.9, 5.4, 6.5], "optB88-vdW": [4.2, 5.7, 6.7], "RPBE": [3.6, 5.2, 6.3], "range": [0.6, 0.5, 0.5], "range_without_RPBE": [0.3, 0.3, 0.3]}}, "backward": {"rev-vdW-DF2_zero_point_change_to_the_top_eV": -0.09, "rev-vdW-DF2_prefactor_over_the_top_at_300_°C_per_s": "3.0e+12", "log10_rate_constant_per_s": {"rev-vdW-DF2": [3.1, 4.7, 5.9], "r²SCAN+rVV10": [1.8, 3.7, 5.0], "optB88-vdW": [3.7, 5.2, 6.3], "RPBE": [4.4, 5.8, 6.8], "range": [2.6, 2.1, 1.8], "range_without_RPBE": [1.9, 1.5, 1.3]}}}, "in_rev-vdW-DF2": {"apart": {"NH2*": "N to 2 Ru", "O*": "O to 3 Ru", "NH*": "N to 4 Ru", "OH*": "O to 3 Ru"}, "along_the_path": {"before": {"eV_against_the_top_on_the_structures_mesh": -0.57, "parting_N1–H3_Å": 1.03, "forming_H3–O4_Å": 2.04, "bonded": "N to 2 Ru; O to 2 Ru"}, "top": {"eV_against_the_top_on_the_structures_mesh": 0.0, "parting_N1–H3_Å": 1.39, "forming_H3–O4_Å": 1.13, "bonded": "N to 2 Ru; O to 2 Ru"}, "after": {"eV_against_the_top_on_the_structures_mesh": -0.09, "parting_N1–H3_Å": 2.05, "forming_H3–O4_Å": 0.99, "bonded": "N to 2 Ru; O to 2 Ru"}}, "at_the_top": {"bonds_to_the_slab_Å": {"N1–Ru(s)": [2.0, 2.0], "O4–Ru(s)": [2.01, 2.01]}, "own_bonds_Å": {"N1–H2": 1.03, "H3–O4": 1.13}, "bader_charge_e": -1.08, "bader_charges_e": {"N1": -1.05, "H2": 0.37, "H3": 0.55, "O4": -0.96}, "work_function_eV": {"clean": 5.2, "with_it": 5.08}, "d_band_centre_of_the_bonded_atoms_when_clean_eV": -1.38, "largest_move_of_a_slab_atom_Å": 0.13, "wavenumbers_cm-1": "773i 213 343 383 510 548 683 731 814 1180 1401 3353", "structure_Å": "N1 0.00 0.00 1.40; H2 0.09 0.68 2.17; H3 0.02 -1.37 1.65; O4 -0.01 -2.47 1.40; Ru(s) 1.19 0.10 -0.20; Ru(s) -1.53 0.14 0.11; Ru(s) 1.19 -2.65 -0.21; Ru(s) -1.52 -2.68 0.09"}}, "run_times": ["a search for a fragment's poses with the learned potential PET-MAD (59 atoms): 54 s on 16 vCPUs (AMD EPYC).", "a search for a step's saddles with the learned potential PET-MAD (60 atoms): 653 s on 16 vCPUs (Intel Xeon).", "rev-vdW-DF2 search for a saddle and its ends in our DFT code, with the learned potential PET-MAD choosing the steps (60 atoms): 434 s on 16 vCPUs (AMD EPYC).", "rev-vdW-DF2 relaxation of a slab in our DFT code (56 atoms): 27 s on 16 vCPUs (AMD EPYC).", "rev-vdW-DF2 single point on a slab in our DFT code, with a search for lower electronic states, 3 runs (56 to 60 atoms): 19 to 226 s each on 16 vCPUs (AMD EPYC).", "r²SCAN+rVV10 single point on a slab in our DFT code, with a search for lower electronic states, 2 runs (56 to 60 atoms): 102 to 134 s each on 16 vCPUs (AMD EPYC).", "optB88-vdW single point on a slab in our DFT code, with a search for lower electronic states, 2 runs (56 to 60 atoms): 45 to 46 s each on 16 vCPUs (AMD EPYC).", "RPBE single point on a slab in our DFT code, with a search for lower electronic states, 2 runs (56 to 60 atoms): 22 to 65 s each on 16 vCPUs (AMD EPYC, Intel Xeon).", "searches for saddles and their ends with a learned potential, and not DFT (60 atoms): 23 s on one shared H100.", "rev-vdW-DF2 force constants of an adsorbate by finite differences in our DFT code (60 atoms): 219 s on 16 vCPUs (AMD EPYC)."]}